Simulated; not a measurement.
{"formula": "Fe3Al2Si3O12", "space_group": "Ia-3d", "property": "the elastic constants, and the bulk, shear and Young's moduli, in a hybrid", "method": {"name": "small strains in a hybrid, starting from the crystal as relaxed in r²SCANh", "program": "dft", "run_in": "r²SCANh", "in_general": "The crystal is strained slightly along each independent direction, in the hybrid that relaxed it and its own magnetic order. Each cell's atoms are relaxed on a coarse k-mesh, and r²SCAN's change of stress on a fine one corrects for that, except in a magnetic or correlated insulator, or where a strain nearly closes r²SCAN's gap. The moduli are Hill's means at 0 K. The DFT code relaxes the crystal and each strained cell's atoms, and gives the stresses. Our own scripts combine them and fit the constants."}, "caution": "Some of these results are doubtful; see the notes after them.", "values": {"bulk_modulus_in_GPa": null, "shear_modulus_in_GPa": null, "Young's_modulus_in_GPa": null}, "structure": {"cell": {"a": 11.492}, "sites": [["Fe", "24c", 0.125, 0, 0.25], ["Al", "16a", 0, 0, 0], ["Si", "24d", 0.375, 0, 0.25], ["O", "96h", 0.0342, 0.0491, 0.6527]], "relaxed_in": "r²SCANh", "starting_structure": "a measured one from the Crystallography Open Database"}, "notes_on_the_results": {"notes": ["There are no reliable elastic constants in r²SCANh. A strained cell lies 0.2 meV per atom lower than it would if its stress were linear in the strain, so the stresses give no reliable elastic constants. That can happen where a strain lets an open shell's orbitals or spins settle into another state, or where the crystal is near an instability.", "A linear fit to the stresses all the same gives, in GPa, C₁₁ = 318, C₁₂ = 117, C₄₄ = 93.8 (atoms relaxed under strains of about 1%, averaged over magnetic domains). Hill's mean of those gives a bulk modulus of 184 GPa and a shear modulus of 96.4 GPa. These numbers may be far off, and don't count as results."], "on_the_method": {"caveats": ["Its ground state is ferrimagnetic by opposed spins, unequal in size or number, on sites that are all alike in the starting structure."]}}, "run_times": {"this_calculation": ["r²SCANh relaxation in a fixed cell for the elastic constants, 7 runs (80 atoms, 4 k-points, spin-polarised): from 47 min (5 steps) to 3.6 h (13 steps) on 32 vCPUs, summing to 12 h."]}}